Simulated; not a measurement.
{"formula": "Rb2MgPa2Te6", "space_group": "C2/m", "property": "electric field gradients and quadrupole couplings", "method": {"name": "r²SCAN+rVV10", "program": "dft", "known_error": "In our tests on 74 crystals, none a known magnet or with a U, 83 quadrupole couplings lay typically 10% from the measured ones, but small ones can be far off, and in four salts with nearly degenerate d orbitals Fe's Mössbauer splittings were mostly 1.6 to 3 times too large."}, "notes": ["The gradients are for atoms at rest. Vzz is the tensor's principal value of largest size. A coupling is the size of eQVzz/h, for the isotope's tabulated quadrupole moment Q (Stone, IAEA, INDC(NDS)-0833, 2021). A site's number counts its element's sites in the structure's order.", "Spin–orbit coupling is left out, which can move the gradients at and beside Pa and Te. In our tests it moved some heavy elements' by next to nothing, and Bi's in Bi₂Se₃ by over half.", "The gradients are those of the magnetic state, whose order, uneven filling of the orbitals or slight distortion can give a site a gradient or an asymmetry that the structure's symmetry forbids. Where it makes a site's atoms differ, the largest is given. An NQR line leaves out the hyperfine field of that order, which would split it.", "The remaining notes are on the crystal's structure and ground state.", "Few compounds of Pa have been made, so a missing competing phase is likelier than usual.", "A partly filled 5f shell has several states in r²SCAN, and a calculation can end in one that is up to 0.1 eV per atom above the lowest, with another gap and another ranking of the magnetic orders.", "With moments on an open 5f shell, the gap in r²SCAN+rVV10 was typically one to two thirds of HSE06's in our tests, both without spin–orbit coupling, which may narrow them.", "With spin–orbit coupling a gap in r²SCAN+rVV10 is usually too narrow, so it needn't be nearer the real one than the gap without.", "r²SCAN+rVV10 can choose the wrong magnetic order, or give one to a crystal that really has none."], "caution": "The crystal's structure or ground state is in some doubt; see the notes after the results.", "values": {"sites": {"Rb": {"Vzz_1e21_V_per_m2": -3.31, "asymmetry": 0.06, "isotope": "87Rb", "quadrupole_coupling_size_MHz": 10.7, "highest_NQR_line_MHz": 5.35}, "Mg": {"Vzz_1e21_V_per_m2": -0.102, "asymmetry": 0.56, "Vzz_axis": "at 58° to its shortest bond (to Te)", "isotope": "25Mg", "quadrupole_coupling_size_MHz": 0.489, "highest_NQR_line_MHz": 0.139}, "Pa": {"Vzz_1e21_V_per_m2": null}, "Te1": {"Vzz_1e21_V_per_m2": 5.18, "asymmetry": 0.45}, "Te2": {"Vzz_1e21_V_per_m2": 5.37, "asymmetry": 0.47}}}, "structure": {"cell": {"a": 7.663, "b": 13.233, "c": 8.99, "beta": 106.71}, "sites": [["Rb", "4g", 0, 0.1681, 0], ["Mg", "2c", 0, 0, 0.5], ["Pa", "4h", 0, 0.3327, 0.5], ["Te", "4i", 0.2625, 0, 0.301], ["Te", "8j", 0.2326, 0.1627, 0.6999]], "relaxed_in": "r²SCAN+rVV10", "starting_structure": "a calculated one from the Alexandria database"}, "ground_state": {"method": "r²SCAN+rVV10", "program": "dft", "energy_above_hull_meV_per_atom": 30, "magnetic_order": "antiferromagnetic"}, "notes_on_the_results": {"notes": ["In 10²¹ V/m², Vzz comes out as +3.44 (asymmetry 0.13) at Pa. That isn't given as a value, since the f shell may be partly filled, and this calculation can't be relied on for which of its orbitals are filled.", "The remaining notes are on the crystal's structure and ground state.", "The ground state's moments on protactinium are the spins alone, without the orbital moments that spin–orbit coupling brings. The real moments on protactinium, and their order, may be quite different, or they may vanish."]}, "run_times": {"this_property": ["r²SCAN+rVV10 single point with electric field gradients, 2 runs (11 atoms, 100 k-points, spin-polarised): 3.4 to 3.8 min each on 16 vCPUs (Intel Xeon)."]}}